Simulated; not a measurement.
{"formula": "V2Pt9Zn", "space_group": "P4/mmm", "property": "magnetocrystalline anisotropy and orbital moments", "method": {"name": "r²SCAN with spin–orbit coupling, in the projected form, by second variation, summed by tetrahedra", "program": "dft", "known_error": "On 20 ferromagnetic metals in our tests, given their measured structures and orders, it had the measured easy direction for 16 and the anisotropy constant within a factor of two for 10, but another order can reverse its sign. r²SCAN has no unique form for spins that can tilt. On 60 random magnets with small cells, in the DFT code but with smearing, older PAW data and coarser k-meshes, the spin–orbit part in its multicollinear form, which we trust less, differed from the projected form's by a median of 21%, and had the other sign for 6. In the projected form, second variation came within 10% of self-consistent runs for 56 of the 58 of those that had both."}, "notes": ["With so heavy an element, second variation can be a third off a self-consistent result.", "The anisotropy is for 0 K, and includes the dipolar energy. We haven't tested the orbital moments against measurements.", "An element's sites are numbered as they come in the structure.", "The remaining notes are on the crystal's structure and ground state.", "r²SCAN can give a metal moments that are too large, or that the real one lacks, and can choose the wrong order."], "values": {"anisotropy_constant_MJ_per_m3": 2.3, "anisotropy_energy_meV_per_magnetic_atom": 1.3, "easy_axis": "c", "direction_is_clear_of_the_k_point_error": true, "orbital_moments_μB": {"spins along c": {"V": 0.052, "Pt3": 0.049, "Pt4": 0.025}, "spins along a": {"V": 0.045, "Pt3": 0.035, "Pt4": 0.017}}}, "structure": {"cell": {"a": 3.888, "c": 11.707}, "sites": [["V", "2g", 0, 0, 0.3278], ["Pt", "1c", 0.5, 0.5, 0], ["Pt", "2e", 0, 0.5, 0.5], ["Pt", "2h", 0.5, 0.5, 0.3344], ["Pt", "4i", 0, 0.5, 0.17], ["Zn", "1a", 0, 0, 0]], "relaxed_in": "r²SCAN", "starting_structure": "a calculated one from the Alexandria database"}, "ground_state": {"method": "r²SCAN", "program": "dft", "energy_above_hull_meV_per_atom": 0, "magnetic_order": "antiferromagnetic"}, "notes_on_the_results": {"notes": ["In the calculated order, spins are parallel out to 3.89 Å, and opposed in all of the V–V pairs at 4.03 Å and in none at 5.50 Å. The real crystal's pattern can be another.", "Spin–orbit coupling is added to the collinear state by second variation. In r²SCAN the spin moments within atomic spheres are V ±1.40, Pt3 ±0.03 μB.", "The easy axis is c. Spins at right angles to it, along a, cost 1.27 meV per magnetic atom more, so K = 2.30 MJ/m³, to within about 0.12 from the k-points and how they are summed.", "In meV per magnetic atom, the energy along a less that along c is made of +1.22 from spin–orbit coupling in second variation with smearing, +0.06 from removing the smearing and −0.01 from the dipolar fields between the atoms (without a sample's shape). Half the change in each element's spin–orbit energy is V −0.10, Pt +1.30, Zn +0.00. That splits what two elements cause together equally between them, and would add up to the first part if second order were exact.", "Orbital moments are means over a site's atoms, projected on orthogonalised (Löwdin) atomic orbitals, in second variation, and positive where parallel to the atom's spin.", "The dipolar part is summed over the spin density of the run without spin–orbit coupling. It leaves out each atom's field on itself, taking an atom to be all the points that lie nearest to it.", "In its projected form, r²SCAN sees the spin density only along the direction that is being tested, so a tilt of the spins away from that direction has no exchange field.", "The finest k-mesh has 1,600 points. The directions' energies are summed on it by tetrahedra, which have no smearing but converge more slowly with the k-mesh. The density, the spin and orbital moments and the elements' shares have a Gaussian smearing of 0.1 eV. The PAW data and the cutoff, of 627 eV, are the defaults of the DFT code."]}, "run_times": {"this_property": ["r²SCAN single point (12 atoms, 200 k-points, spin-polarised): 94 s on 4 vCPUs (Intel Xeon).", "NumPy and SciPy, dipolar sum over the spin density: 13 s on 4 vCPUs (Intel Xeon).", "r²SCAN single point with force-theorem magnetic anisotropy, continued from the converged state (12 atoms, 200 k-points, 1,600-point k-mesh for the non-self-consistent bands, spin-polarised): 16 min on 4 vCPUs (Intel Xeon).", "Together these used 72 vCPU-minutes."]}}